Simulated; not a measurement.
{"formula": "EuCrO4(OH)", "space_group": "P2_1/c", "property": "Bader charges", "method": {"name": "r²SCAN, with Bader's analysis of the density", "program": "our DFT code", "known_error": "In our tests on over 100 crystals, our DFT code's and VASP's mean charges of an element differed by 0.01 e in the median, and by about 0.3 e at most, in perchlorates, where our DFT code's match a calculation with all the electrons."}, "notes": ["Sites are numbered by element in the order of the structure's list, and are given only where an element's atoms differ by 0.05 e or more.", "A Bader charge is not an oxidation state: in a salt it's usually smaller, and in an alloy it also counts how the atoms share the space.", "Our own script averages the atoms' charges, and gives any maximum of the density on a bond between two like atoms of a non-metal or metalloid to those atoms.", "The remaining notes are on the crystal's structure and ground state.", "r²SCAN puts Eu's filled 4f levels too high, which narrows the gap of a compound of divalent Eu or closes it, and its volume can be 5% too small. It also binds trivalent Eu too weakly, by about 0.6 eV for each Eu atom beyond its usual error, in our test against measurement.", "Beside the open 4f shell of trivalent Ce, Eu or Yb, the gap in r²SCAN usually opens at the 4f levels, and was 4 to 8 times too narrow in our tests on five oxides.", "r²SCAN can choose the wrong magnetic order, or give one to a crystal that really has none."], "caution": "The crystal's structure or ground state is in some doubt; see the notes after the results.", "values": {"mean_charges_e": {"Eu": 2.22, "Cr": 2.22, "O": -1.01, "H": 0.6}, "charges_of_unlike_sites_e": {"O1": -1.27, "O2": -0.93, "O3": -1.02, "O4": -0.93, "O5": -0.98, "O6": -0.94, "O7": -0.9, "O8": -0.93, "O9": -1.26, "O10": -0.92}, "mean_basin_volumes_Å3": {"Eu": 14.7, "Cr": 7.1, "O": 15.1, "H": 2.6}}, "structure": {"cell": {"a": 8.318, "b": 11.513, "c": 11.387, "beta": 132.95}, "sites": [["Eu", "4e", 0.2127, 0.0591, 0.3441], ["Eu", "4e", 0.2679, 0.5741, 0.1849], ["Cr", "4e", 0.1321, 0.1741, -0.0005], ["Cr", "4e", 0.4019, 0.6902, 0.5395], ["O", "4e", 0.0315, 0.5498, 0.9031], ["O", "4e", 0.0561, 0.5909, 0.6528], ["O", "4e", 0.0949, 0.1886, 0.439], ["O", "4e", 0.1277, 0.1706, 0.1406], ["O", "4e", 0.2148, 0.6197, 0.3679], ["O", "4e", 0.2977, 0.7418, 0.6096], ["O", "4e", 0.3715, 0.1283, 0.0772], ["O", "4e", 0.4002, 0.1015, 0.8255], ["O", "4e", 0.4805, 0.0092, 0.6266], ["O", "4e", 0.4969, 0.7003, 0.0115], ["H", "4e", 0.0404, 0.121, 0.6563], ["H", "4e", 0.4589, 0.5813, 0.8133]], "relaxed_in": "r²SCAN", "starting_structure": "a calculated one from the Materials Project"}, "ground_state": {"method": "r²SCAN", "program": "our DFT code", "energy_above_hull_meV_per_atom": 0, "magnetic_order": "ferromagnetic", "kind_of_order_is_decided_in_this_method": false}, "notes_on_the_results": {"notes": ["The remaining notes are on the crystal's structure and ground state.", "Its Eu has a moment of about 6 μB, which marks it as trivalent, or nearly so. The real trivalent ion has no moment in its ground state, since its orbital moment, which is left out here, cancels its spin. r²SCAN also puts its one empty majority-spin 4f level at or just above the Fermi level, which closes any real gap or makes it far too narrow.", "The magnetic order is undecided, since the lowest states are too close to rank with confidence."]}, "run_times": {"this_property": ["Our DFT code, r²SCAN single point with Bader charges (64 atoms, 60 k-points, spin-polarised): 16 min on 16 vCPUs (AMD EPYC)."]}}